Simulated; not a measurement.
{"formula": "Y4Ru3Ag", "space_group": "P4/mmm", "property": "relaxed structure and formation energy", "method": {"name": "r²SCAN", "program": "dft", "known_error": "On alloys and other crystals with few anions or none in our tests, it missed measured formation enthalpies by 0.05 eV per atom and volumes by 1.5% on average. Its competing phases and elements may have used any of our builds. Put on one zero, their energies agreed within 0.13 meV per atom in nine of ten, but about one magnetic run in fifty ended in another state."}, "notes": ["A learned potential took the relaxation's first steps, and DFT finished it. No distortion of lower symmetry was looked for, except any that an order of spins or orbitals brings, so the crystal may be unstable against one.", "The hull is built from a list of measured and predicted phases of these elements, in the same method. Most of those were relaxed by a learned potential and then loosely by DFT, which in a few left the potential's cell as it was.", "In our tests the cohesive energies of 22 transition metals missed by 0.4 eV per atom on average, and a compound carries its elements' errors in proportion.", "The states at the Fermi level are averaged over about 0.1 eV.", "A label such as Ru1 counts that element's sites, in the structure's order.", "The formation energy is relative to hcp Y (ferromagnetic in r²SCAN, unlike the real metal; the moments lower that metal by about 40 meV per Y atom), hcp Ru and fcc Ag."], "structure": {"cell": {"a": 4.861, "c": 6.913}, "sites": [["Y", "4i", 0, 0.5, 0.2398], ["Ru", "1a", 0, 0, 0], ["Ru", "1b", 0, 0, 0.5], ["Ru", "1c", 0.5, 0.5, 0], ["Ag", "1d", 0.5, 0.5, 0.5]], "relaxed_in": "r²SCAN", "before_relaxation": {"source": "a calculated one from the Alexandria database", "space_group": "P4/mmm", "cell": {"a": 4.883, "c": 6.973}, "sites": [["Y", "4i", 0, 0.5, 0.2393], ["Ru", "1a", 0, 0, 0], ["Ru", "1b", 0, 0, 0.5], ["Ru", "1c", 0.5, 0.5, 0], ["Ag", "1d", 0.5, 0.5, 0.5]]}}, "values": {"formation_energy_eV_per_atom": -0.348, "energy_above_hull_meV_per_atom": 15, "cohesive_energy_eV_per_atom": 5.13, "band_gap_eV": 0.0, "states_at_fermi_level_per_eV_per_atom": 0.41, "unenhanced_sommerfeld_coefficient_mJ_per_K2_per_mol_of_atoms": 0.97, "density_g_per_cm3": 7.79, "volume_Å3_per_atom": 20.42, "magnetic_order": "none", "dimensions_of_bonding": 3, "is_polar": false, "nearest_neighbours_Å": {"Y–Ru": 2.94, "Y–Ag": 3.02}, "neighbours": {"Y": "6 Ru (4 at 2.94 and 2 at 3.02 Å), 2 Ag at 3.02 Å and 6 Y (1 at 3.32, 4 at 3.44 and 1 at 3.60 Å)", "Ru1": "8 Y at 2.94 Å and 6 Ru (4 at 3.44 and 2 at 3.46 Å)", "Ru2": "8 Y at 3.02 Å, 4 Ag at 3.44 Å and 2 Ru at 3.46 Å", "Ru3": "8 Y at 2.94 Å, 4 Ru at 3.44 Å and 2 Ag at 3.46 Å", "Ag": "8 Y at 3.02 Å and 6 Ru (4 at 3.44 and 2 at 3.46 Å)"}, "lowest_mixture_of_other_formulas": [{"formula": "Y3Ru2Ag", "space_group": "P4/mmm", "share_of_atoms": 0.75, "formation_energy_eV_per_atom": -0.375, "structure_is_from": "Alexandria"}, {"formula": "Y3Ru2", "space_group": "I4/mmm", "share_of_atoms": 0.156, "formation_energy_eV_per_atom": -0.331, "structure_is_by_analogy": true}, {"formula": "YRu2", "space_group": "P6_3/mmc", "share_of_atoms": 0.094, "formation_energy_eV_per_atom": -0.314, "structure_is_from": "the Materials Project"}], "energy_above_that_mixture_meV_per_atom": 15}, "notes_on_the_results": {"notes": ["Another structure of this formula, one built by analogy with a form of Tm₄Ru₃Ag, in space group P4/mmm too but with its atoms arranged differently, lies 5 meV per atom below the crystal. That structure has a formation energy of −0.353 eV per atom and 20.6 Å³ per atom, and is listed with 8 atoms in its primitive cell. On its own mesh of k-points, that structure's gap is zero in r²SCAN.", "No lower state came from starting with parallel or opposed spins."]}, "run_times": {"relaxation_and_ground_state": ["The learned potential PET-MAD, first guess at the structure, which DFT may not use (8 atoms): 14 s on 4 vCPUs (AMD EPYC).", "r²SCAN single point, 12 runs: from 7 s (8 atoms, 245 k-points, light settings) to 40 s (16 atoms, 5×5×5 k-mesh, spin-polarised, light settings) on 4 vCPUs, summing to 3.4 min.", "r²SCAN single point (16 atoms, 96 k-points, spin-polarised, light settings): 12 s on 16 vCPUs (Intel Xeon).", "r²SCAN relaxation (8 atoms, 256 k-points, 5 steps): 16 s on 4 vCPUs (AMD EPYC).", "r²SCAN relaxation (8 atoms, 490 k-points, 4 steps): 9 s on 16 vCPUs (AMD EPYC).", "r²SCAN single point with band energies (8 atoms, 256 k-points, bands at 149 k-points): 17 s on 4 vCPUs (Intel Xeon).", "Together these used 22 vCPU-minutes."]}}